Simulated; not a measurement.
{"material": "amorphous Ta₆₄Ti₃₆ oxide", "family": "optical oxide films and glasses", "design": {"base": "Ti", "second": "Ta", "second_percent": 64, "third": null, "third_percent": 0, "fourth": null, "fourth_percent": 0}, "nominal_atomic_percent": {"O": 69.88, "Ta": 19.28, "Ti": 10.84}, "method": "One cell of this glass, which learned potentials quenched from the melt and DFT then relaxed. One cell's values scatter about the glass's. Springs kept the hot anions from pairing. So fast a quench leaves more disorder than a real glass has, and the composition may really crystallise or unmix. VASP then calculated the cells in r²SCAN+rVV10 at one k-point, without spin. A cell counts as relaxed if no force is over 0.15 eV/Å. A learned potential proposes how the ions follow a strain or a field, and directions in which it slides are pinned. That can leave one cell's modulus a fifth too high. The moduli are Voigt's averages, an upper bound. Neighbours are counted within 1.32 times the cation's usual distance to its three nearest anions, and their means are over the cations. The mean bond length averages each kind of bond's median. The formation energy is from the elements' crystals and molecules, whose runs had their own cutoff and k-meshes, with no correction. The electrons' responses are plain r²SCAN's. The spectrum is of independent electrons on a finer mesh, with the empty bands raised by HSE06's shift. Tauc's line is fitted where α is 30,000 to 200,000 per cm, and no gap is given where it ends well below the cells' lowest transitions. The index is at 633 nm, from ε∞ in a finite field, with that spectrum's dispersion.", "check_against_measurements": {"summary": "Against measurements on dense films and bulk glasses of oxides and oxynitrides, this method's mean error, and its root-mean-square error in a change, were: density 1% low and 5% (45 cases); Young's modulus 18% low and 21% (29 cases); index 1% high and 3% (34 cases); dielectric constant κ 3% low and 37% (76 cases); Tauc gap 13% low and 23% (31 cases, and 1 with no value). Over amorphous materials of all sorts, they were 1% high and 2% for 50 bond lengths, and 1% high and 13% for 53 coordination numbers. No formation energy or thermal conductivity was compared.", "properties": {"density": {"bar": "met", "least_change_taken_as_resolved": "12%"}, "Young's modulus": {"bar": "missed, with an error in a change of 21% (23% among films), against a bar of 11% and 64% for predicting no change", "least_change_taken_as_resolved": "26%"}, "refractive index": {"bar": "missed, with an error in a change of 4.1% among films, against a bar of 3.5% and 19% for predicting no change", "least_change_taken_as_resolved": "7%"}, "dielectric constant κ": {"bar": "missed, with an error in a change of 37% (45% among films), against a bar of 15% and 90% for predicting no change", "least_change_taken_as_resolved": "57%"}, "Tauc gap": {"bar": "missed, with an error in a change of 23%, against a bar of 9% and 39% for predicting no change", "least_change_taken_as_resolved": "26%"}, "mean bond length": {"bar": "missed, with an error in a change of 2.7% among films, against a bar of 2% and 22% for predicting no change", "least_change_taken_as_resolved": "4%"}, "mean coordination number": {"bar": "missed, with an error in a change of 13% (15% among films), against a bar of 10% and 69% for predicting no change", "least_change_taken_as_resolved": "17%"}}}, "atoms_in_the_cell": {"O": 72, "Ta": 20, "Ti": 11}, "density_g_per_cm3": 6.535, "youngs_modulus_gpa": 102.597, "mean_coordination": 5.71, "mean_bond_length_angstrom": 1.964, "formation_energy_ev_per_atom": -3.095, "bulk_modulus_gpa": 73.912, "shear_modulus_gpa": 40.435, "failures": [], "structure_from_the_learned_potential": {"cubic_cell_side_angstrom": 11.132, "positions_angstrom": {"O": [[9.045, 2.931, 10.805], [0.372, 9.378, 11.078], [8.98, 3.78, 3.254], [7.642, 3.746, 7.189], [7.078, 7.947, 2.871], [4.288, 11.012, 7.569], [2.089, 5.636, 1.442], [1.721, 2.736, 10.858], [3.975, 0.4, 4.212], [5.413, 2.376, 2.883], [0.046, 10.21, 8.599], [6.599, 6.022, 5.793], [7.229, 5.457, 8.875], [0.378, 5.479, 4.108], [1.527, 7.017, 10.193], [3.219, 3.889, 5.522], [0.933, 0.437, 1.408], [11.091, 10.15, 3.094], [9.907, 7.478, 9.832], [2.772, 0.297, 10.372], [7.06, 1.891, 8.58], [4.386, 8.46, 3.201], [0.562, 10.77, 5.513], [4.011, 2.841, 0.473], [9.533, 5.774, 6.396], [2.557, 1.959, 2.752], [5.087, 1.694, 5.883], [1.613, 7.651, 5.02], [6.097, 9.939, 1.412], [10.946, 1.596, 3.508], [5.095, 4.585, 7.545], [6.142, 9.125, 6.415], [0.231, 7.617, 7.508], [8.506, 9.995, 4.342], [4.351, 6.195, 4.065], [2.848, 8.461, 0.816], [7.82, 2.524, 4.952], [9.369, 1.292, 8.244], [2.322, 9.059, 8.749], [9.485, 0.235, 10.813], [2.496, 10.228, 2.861], [9.564, 1.176, 5.869], [7.516, 10.177, 9.034], [8.234, 5.507, 0.083], [3.602, 5.319, 10.14], [10.948, 3.339, 5.647], [8.523, 0.473, 2.247], [0.623, 7.659, 2.235], [0.992, 1.611, 7.425], [7.11, 8.157, 10.712], [9.066, 9.312, 1.524], [6.745, 0.828, 10.985], [4.91, 9.621, 9.958], [10.176, 7.795, 4.77], [6.262, 3.499, 10.655], [7.971, 7.593, 7.913], [10.93, 4.018, 1.395], [7.371, 3.002, 1.683], [4.527, 2.661, 9.002], [6.661, 5.24, 2.873], [4.355, 0.577, 1.355], [3.742, 9.493, 5.584], [2.099, 3.649, 8.256], [2.135, 1.805, 5.142], [9.606, 5.998, 1.993], [5.471, 3.866, 4.703], [4.785, 6.622, 1.053], [3.915, 6.798, 6.442], [7.092, 0.194, 6.532], [1.223, 5.197, 6.594], [6.05, 10.466, 3.882], [9.494, 9.801, 6.675]], "Ta": [[10.242, 9.592, 4.781], [10.821, 0.332, 7.31], [5.784, 2.164, 0.874], [1.56, 3.294, 6.458], [5.581, 6.785, 2.683], [0.125, 6.522, 5.943], [7.712, 9.43, 7.359], [3.432, 7.795, 4.945], [0.295, 5.734, 2.325], [2.519, 1.395, 0.778], [5.144, 10.828, 5.876], [3.121, 3.579, 9.8], [0.545, 8.337, 9.298], [8.164, 6.859, 9.946], [1.331, 9.207, 1.535], [6.251, 3.617, 8.749], [7.594, 9.768, 2.659], [1.433, 0.628, 3.706], [9.059, 4.21, 1.283], [4.1, 2.411, 4.465]], "Ti": [[8.478, 1.468, 9.982], [3.467, 10.342, 9.066], [7.834, 5.659, 6.995], [2.973, 6.59, 0.253], [9.778, 2.574, 4.524], [4.541, 10.351, 2.748], [6.458, 9.923, 10.647], [4.851, 5.271, 5.923], [7.977, 1.798, 6.769], [9.918, 10.958, 1.385], [6.949, 3.526, 3.535]]}}, "structure_relaxed_by_dft": {"cubic_cell_side_angstrom": 11.042, "positions_angstrom": {"O": [[8.943, 3.068, 10.618], [0.392, 9.205, 10.868], [8.899, 3.75, 3.247], [7.485, 3.723, 7.063], [7.029, 7.886, 2.985], [4.232, 10.959, 7.541], [2.159, 5.532, 1.359], [1.654, 2.716, 10.759], [3.876, 0.369, 4.199], [5.361, 2.328, 2.85], [0.224, 10.118, 8.494], [6.448, 6.066, 5.669], [7.136, 5.407, 8.801], [0.538, 5.463, 4.054], [1.558, 6.866, 10.05], [3.172, 3.889, 5.462], [0.974, 0.305, 1.414], [0.032, 9.945, 3.132], [9.864, 7.359, 9.654], [2.707, 0.28, 10.243], [7.011, 1.893, 8.539], [4.358, 8.421, 3.208], [0.636, 10.696, 5.484], [3.945, 2.828, 0.468], [9.392, 5.609, 6.412], [2.518, 1.923, 2.726], [5.054, 1.686, 5.825], [1.321, 7.898, 4.946], [6.069, 9.854, 1.474], [10.8, 1.406, 3.343], [5.017, 4.626, 7.453], [6.06, 9.055, 6.412], [0.186, 7.573, 7.338], [8.625, 9.805, 4.376], [4.166, 6.157, 3.965], [2.864, 8.431, 0.768], [7.719, 2.442, 4.894], [9.326, 1.268, 8.232], [2.421, 8.844, 8.631], [9.524, 0.495, 11.012], [2.504, 10.078, 2.848], [9.491, 1.17, 5.846], [7.543, 10.117, 9.004], [8.136, 5.523, 0.092], [3.702, 5.305, 10.016], [10.868, 3.273, 5.429], [8.331, 0.595, 2.52], [0.651, 7.562, 2.151], [0.981, 1.66, 7.384], [7.132, 8.137, 10.686], [9.032, 9.447, 1.594], [6.747, 0.82, 10.926], [4.916, 9.557, 9.909], [9.869, 7.513, 4.68], [6.173, 3.489, 10.572], [7.855, 7.536, 7.809], [10.834, 3.935, 1.379], [7.334, 2.969, 1.652], [4.441, 2.632, 8.897], [6.618, 5.179, 2.795], [4.314, 0.563, 1.302], [3.657, 9.397, 5.576], [2.063, 3.701, 8.185], [2.127, 1.798, 5.103], [9.582, 5.963, 1.981], [5.393, 3.874, 4.633], [4.824, 6.643, 1.027], [3.631, 6.751, 6.312], [7.037, 0.194, 6.503], [1.189, 5.161, 6.531], [6.008, 10.419, 3.93], [9.497, 9.688, 6.666]], "Ta": [[10.342, 9.274, 4.826], [10.768, 0.33, 7.261], [5.733, 2.148, 0.863], [1.521, 3.282, 6.376], [5.535, 6.728, 2.701], [11.036, 6.395, 5.859], [7.672, 9.405, 7.302], [3.201, 7.794, 4.831], [0.376, 5.642, 2.252], [2.496, 1.38, 0.744], [5.084, 10.729, 5.857], [3.064, 3.594, 9.723], [0.601, 8.206, 9.154], [8.101, 6.827, 9.822], [1.295, 9.142, 1.44], [6.146, 3.597, 8.669], [7.563, 9.703, 2.784], [1.469, 0.52, 3.707], [8.961, 4.225, 1.268], [4.044, 2.399, 4.417]], "Ti": [[8.48, 1.509, 9.948], [3.453, 10.205, 9.001], [7.643, 5.651, 6.904], [3.026, 6.56, 0.199], [9.657, 2.438, 4.402], [4.527, 10.261, 2.718], [6.456, 9.866, 10.62], [4.689, 5.281, 5.833], [7.911, 1.816, 6.743], [9.831, 0.087, 1.703], [6.884, 3.479, 3.505]]}}, "run_times": ["melt and quench on the learned potential PET-MAD-S 1.6 (with VASP's single points, to correct its pressure), 5 runs (103 atoms): 6,076 to 8,350 s each on 4 vCPUs (AMD EPYC, Intel Xeon).", "r²SCAN+rVV10 relaxation in VASP, 6 runs (96 to 103 atoms): 1,388 to 2,783 s each on 16 vCPUs (AMD EPYC).", "r²SCAN response to a field in VASP, 4 runs (96 to 103 atoms): 1,227 to 3,080 s each on 16 vCPUs (AMD EPYC, Intel Xeon).", "r²SCAN+rVV10 force constants in VASP, 4 runs (96 to 103 atoms): 779 to 1,209 s each on 16 vCPUs (AMD EPYC).", "r²SCAN+rVV10 elastic constants in VASP, 6 runs (96 to 103 atoms): 949 to 2,578 s each on 16 vCPUs (AMD EPYC, Intel Xeon).", "HSE06 levels in VASP, 4 runs (96 to 103 atoms): 180 to 357 s each on 16 vCPUs (AMD EPYC, Intel Xeon).", "r²SCAN optical spectrum in VASP, 4 runs (96 to 103 atoms): 588 to 866 s each on 16 vCPUs (AMD EPYC, Intel Xeon).", "r²SCAN response to a field in VASP (again, by damped steps, as the Born charges had missed their sum rule) (103 atoms): 3,662 s on 16 vCPUs (AMD EPYC).", "melt and quench on the learned potential PET-MAD-S 1.6 (96 atoms): 4,130 s on 4 vCPUs (Intel Xeon)."]}